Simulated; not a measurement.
{"formula": "Hf2N2S", "space_group": "Immm", "property": "point defect", "of": {"defect": "interstitial H"}, "method": {"name": "HSE06 supercell at one k-point, with the atoms held where r²SCAN left them after a search in PBEsol, and corrected for its size", "program": "VASP 6.6.1, with our DFT code for the band gap and the permittivities, and pydefect 0.10.1 for the correction", "known_error": "Hydrogen's levels were 0.09 eV from measured ones on average in eight semiconductors, though in wide gaps it came out deep where a shallow state is also seen."}, "notes": ["Charges from +1 to −1 were calculated, in a supercell of 60 atoms whose images lie 10.7 Å apart. There, at one mean-value k-point, away from Γ, VASP relaxed eleven defect structures with PBEsol, and then, with r²SCAN, the best at each charge that the defect held. A relaxation stops, often at its first step in the second functional, once it is predicted to gain under 4 meV more in the first or 8 meV in the second, and that gain is counted. One that runs out of steps may have up to 50 meV left. The size correction (after Kumagai and Oba) uses a static permittivity of 11 to 45 by axis.", "VASP then ran HSE06 on four of the defect's structures and on the perfect cell, with the atoms held. Those are the states that were stable in r²SCAN or might become so, and the hybrid hasn't tested any other charge. The valence-band top is the perfect cell's highest level, moved by r²SCAN's step from its k-point to the true top, and the gap of 3.2 eV is HSE06's by our DFT code. These values leave out spin–orbit coupling, which hardly changes the ground state's gap.", "Only its likeliest places were calculated, so a lower one may have been missed. Only the nearest neighbours are listed, so longer bonds may be left out.", "The remaining notes are on the crystal's structure and ground state.", "A real form can lie above another if it is made at high pressure or temperature. DFT can also misrank two forms, as r²SCAN puts rutile above anatase, and hcp Co above bcc.", "The gap in r²SCAN is typically 20 to 30% too narrow, by our tests."], "caution": "Some of these results are doubtful; see the notes after them.", "structure": {"cell": {"a": 3.504, "b": 4.13, "c": 11.454}, "sites": [["Hf", "4i", 0, 0, 0.174], ["N", "4j", 0.5, 0, 0.2786], ["S", "2b", 0, 0.5, 0.5]], "relaxed_in": "r²SCAN", "starting_structure": "a calculated one from the Materials Project"}, "values": {"host_band_gap_eV": 3.2, "stable_charges": [1, -1], "transition_levels": [{"charges": "+1/-1", "above_valence_band_eV": 2.13, "below_conduction_band_eV": 1.07}]}, "ground_state": {"method": "r²SCAN", "program": "our DFT code", "energy_above_hull_meV_per_atom": 44, "magnetic_order": "none"}, "notes_on_the_results": {"notes": ["As the Fermi level rises through the gap, the defect's charge goes from +1 to −1. (+1/−1) lies 2.13 eV above the valence-band top and 1.07 eV below the conduction-band bottom. It takes more than one electron at once (negative U), and there the charge 0 lies 0.87 eV higher.", "Counting from the valence-band top, the study from r²SCAN's energies, in the same gap, has (+1/−1) at 2.02 eV.", "At a charge of +1, it has 1 N at 1.05 Å. At a charge of −1, it has 2 Hf at 2.05 Å.", "HSE06 often makes so wide a gap too narrow, by a few tenths of an eV or, in the widest, by over 2 eV, so levels may lie further from one edge or both than is given, and one just inside the true gap may be missed.", "The remaining notes are on the crystal's structure and ground state.", "The crystal lies 44 meV per atom above another structure of this formula, one built by analogy with a form of Zr₂N₂S, in space group P6_3/mmc."]}, "run_times": {"this_property": ["Our DFT code, r²SCAN single point (5 atoms, 144 k-points): 6 s on 4 vCPUs (AMD EPYC).", "Our DFT code, HSE06 single point with band energies (5 atoms, 144 k-points, bands at 3 k-points): 44 s on 16 vCPUs (AMD EPYC).", "Our DFT code, r²SCAN single point with band energies (5 atoms, 243 k-points, bands at 4 k-points): 6 s on 4 vCPUs (AMD EPYC).", "Our DFT code, r²SCAN DFPT Γ-point phonons, permittivity and Born charges with their ground state (5 atoms, 200 k-points, further k-points of its own for the field's response): 25 s on 16 vCPUs (AMD EPYC).", "pydefect, finite-size charge corrections, 16 runs: 2 to 7 s each on 4 vCPUs (AMD EPYC), summing to 39 s.", "Its runs, timed or not, include those on the perfect crystal, and the semilocal search for the defect's structures."]}}